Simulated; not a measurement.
{"formula": "SrAgAlGe2", "space_group": "I-4m2", "property": "Bader charges", "method": {"name": "r²SCAN, with Bader's analysis of the density", "program": "our DFT code", "known_error": "In our tests on over 100 crystals, our DFT code's and VASP's mean charges of an element differed by 0.01 e in the median, and by about 0.3 e at most, in perchlorates, where our DFT code's match a calculation with all the electrons."}, "notes": ["A Bader charge is not an oxidation state: in a salt it's usually smaller, and in an alloy it also counts how the atoms share the space.", "Our own script averages the atoms' charges, and gives any maximum of the density on a bond between two like atoms of a non-metal or metalloid to those atoms.", "Electrons between the atoms, as in an electride, count as an atom's unless the density has a maximum there."], "structure": {"cell": {"a": 4.392, "c": 11.072}, "sites": [["Sr", "2a", 0, 0, 0], ["Ag", "2c", 0, 0.5, 0.25], ["Al", "2d", 0, 0.5, 0.75], ["Ge", "4e", 0, 0, 0.3841]], "relaxed_in": "r²SCAN", "starting_structure": "a calculated one from the Alexandria database"}, "values": {"mean_charges_e": {"Sr": 1.39, "Ag": -0.38, "Al": 1.38, "Ge": -1.19}, "mean_basin_volumes_Å3": {"Sr": 19.2, "Ag": 21.7, "Al": 11.8, "Ge": 27.1}}, "ground_state": {"method": "r²SCAN", "program": "our DFT code", "energy_above_hull_meV_per_atom": 67, "magnetic_order": "none"}, "run_times": {"this_property": ["Our DFT code, r²SCAN single point with Bader charges (5 atoms, 864 k-points): 17 s on 4 vCPUs (AMD EPYC)."]}}